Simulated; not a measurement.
{"formula": "BaMgCuGe2", "space_group": "I-4m2", "property": "Bader charges", "method": {"name": "r²SCAN, with Bader's analysis of the density", "program": "our DFT code", "known_error": "In our tests on over 100 crystals, our DFT code's and VASP's mean charges of an element differed by 0.01 e in the median, and by about 0.3 e at most, in perchlorates, where our DFT code's match a calculation with all the electrons."}, "notes": ["A Bader charge is not an oxidation state: in a salt it's usually smaller, and in an alloy it also counts how the atoms share the space.", "Our own script averages the atoms' charges, and gives any maximum of the density on a bond between two like atoms of a non-metal or metalloid to those atoms.", "Electrons between the atoms, as in an electride, count as an atom's unless the density has a maximum there."], "structure": {"cell": {"a": 4.493, "c": 10.978}, "sites": [["Ba", "2a", 0, 0, 0], ["Mg", "2c", 0, 0.5, 0.25], ["Cu", "2d", 0, 0.5, 0.75], ["Ge", "4e", 0, 0, 0.3816]], "relaxed_in": "r²SCAN", "starting_structure": "a calculated one from the Alexandria database"}, "values": {"mean_charges_e": {"Ba": 1.22, "Mg": 1.52, "Cu": -0.22, "Ge": -1.26}, "mean_basin_volumes_Å3": {"Ba": 25.9, "Mg": 6.9, "Cu": 18.8, "Ge": 29.6}}, "ground_state": {"method": "r²SCAN", "program": "our DFT code", "energy_above_hull_meV_per_atom": 55, "magnetic_order": "none"}, "run_times": {"this_property": ["Our DFT code, r²SCAN single point with Bader charges (5 atoms, 864 k-points): 24 s on 4 vCPUs (AMD EPYC)."]}}